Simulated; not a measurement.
{"molecule": "HfCl3(OAc)", "what": "How (acetato)trichlorohafnium ionises, takes up an electron and breaks into ions, in the gas", "formula": "C2H3Cl3HfO2", "ligands": {"OAc": "acetato"}, "about": "Each species is calculated as one molecule in vacuum, in its lowest form found. Molecules are chosen to fill series, and some have never been made.", "series": ["The ions of MCl3(OAc), in the gas", "The ions of HfCl3X, in the gas", "Ions by the loss of Cl from MCl3(OAc), in the gas", "Ions by the loss of Cl from HfCl3X, in the gas", "Ions by the loss of OAc from MCl3(OAc), in the gas", "Ions by the loss of X from HfCl3X, in the gas"], "method": {"program": "PySCF 2.15.1, with density fitting. Our own code converges most of its orbitals, by direct minimisation, moves the atoms, and does some of its sums in a faster order.", "structures": "Relaxed in ωB97X-D3(BJ) and def2-TZVP (def2-SVP on C and H past 12 atoms), with core potentials beyond Kr, and with diffuse s and p functions for an anion. Differences of its forces gave the harmonic vibrations. Hirshfeld's charges and spins rest on spherical, spin-restricted Hartree–Fock atoms in their ground configurations, with fractional fillings.", "search": "A neutral's shapes, conformers and spins were searched with the learned potential OrbMol-v2, and then with DFT. Each ion was relaxed in its likely spins, first in def2-SVP, from the neutral's structure, from forms that the potential proposed and, with up to 8 atoms, from stretched and bent ones. It's the lowest form that any start reached, even if its bonds changed. Other isomers weren't searched for, and may lie lower. For HfCl3(OAc)⁺, a low form with other bonds that the search had passed over was then tried in ωB97M-V. Whatever its spin, such a further form is given only if, with the shared terms, it's over 0.05 eV below the first in ωB97M-V, and below it in another functional too.", "energies": "Differences of single points on those structures, with all electrons and scalar relativity (X2C), in x2c-TZVPPall with diffuse s, p and d functions (on H, x2c-TZVPall with a diffuse s). Each electronic state is the lowest found in ωB97X-D3(BJ), and the other methods start from it. Open shells are unrestricted, and so is a singlet where that was found to lower it. The main method is ωB97M-V, whose VV10 term is added after convergence, and B2GP-PLYP is a double hybrid. Each species has the spin that is lowest in ωB97M-V, unless all three other functionals put another lower. PBE0, and r²SCAN more so, tend to spread a hole or an extra electron too widely, which makes such ions too stable. An anion counts only if it holds its electron, in ωB97M-V and at its own structure, since the energy of one that doesn't depends on the basis.", "CCSD(T)": "On BHandHLYP's determinant of the same state, in x2c-QZVPPall with diffuse s to f functions (on H, x2c-TZVPPall with diffuse s and p). The empty orbitals are cut to the natural ones with fillings over about 10⁻⁴, and MP2 adds the rest. The valence is correlated, with the outer core of groups 1 to 12 and the filled d shell of groups 13 and 14. It isn't extrapolated to a complete basis.", "shared_terms": "Every method's value includes the same spin–orbit shift, from two-component X2C with Boettger's screening, in a split-valence basis, with 30% exact and 70% non-collinear Slater exchange, whose spin part is scaled where a transition metal's spin would otherwise change. In tests that scaling itself lowered a state by up to 0.14 eV (2% of an ionisation energy), and which states had it isn't recorded. The shift can also miss much of a degenerate level's lowering, which matters most in small radicals of heavy metals. Adiabatic values and thresholds are for 0 K, with the same unscaled zero-point energies. Vertical ones have none. An affinity is positive where the anion lies below the neutral.", "neutrals_whose_search_was_refined_in_PBE0-D3(BJ)_in_dft": ["HfCl3(OAc)", "HfCl3", "OAc"]}, "checks_against_measurements": ["On 24 measured vertical ionisation energies of transition metals' compounds (d⁰ and d¹⁰ halides and oxides, metallocenes and two carbonyls), ωB97M-V is off by a mean of 0.22 eV (2.3%), which passes the limit of 5% that was set beforehand, as do its trends. It had no case like this one, so this counts as unchecked.", "On 23 measured adiabatic ionisation energies of transition metals' compounds (small oxides, carbonyls, Cp compounds and three monofluorides), ωB97M-V is off by a mean of 0.22 eV (2.9%), which passes the limit of 5% that was set beforehand, as do its trends. It had no case like this one, so this counts as unchecked.", "On 36 measured adiabatic electron affinities of transition metals' compounds (mostly oxides and carbonyls, with only two halides), ωB97M-V is off by a mean of 0.20 eV (9.8%), which passes the limit of 12% that was set beforehand, as do its trends. It had no case like this one, so this counts as unchecked.", "On 14 measured vertical detachment energies (two thirds of them of metal halides' closed-shell anions), ωB97M-V is off by a mean of 0.13 eV (2.7%), but that is too few to judge. It gave no value for 1 more. Its mean signed error is -2.0%, and its largest is 0.22 eV. Its differences between related molecules are 17% off, and 5 of the 5 that are clearly not zero have the right sign. The other methods' mean errors are PBE0-D3(BJ) 11.1% on 14, r²SCAN-D4 15.0% on 14, B2GP-PLYP-D3(BJ) 5.4% on 14, CCSD(T) 1.2% on 14.", "On 16 measured thresholds of dissociative ionisation (of halomethanes, three hydrides and three carbonyls), ωB97M-V is off by a mean of 0.25 eV (2.1%), which passes the limit of 3% that was set beforehand, as do its trends. It had no case like this one, so this counts as unchecked.", "Vertical affinities and the other thresholds have no check of their own."], "check_of_the_search": "120 of these molecules, of up to 25 atoms, were drawn at random and calculated again from other starts, with twice the search. Of 63 main-group ones, 59 kept their ionisation energies and adiabatic affinity within 0.05 eV (about 0.5% of an ionisation energy), and in 1 a value changed by over 0.2 eV or only one search found the ion. Of 57 with a transition metal, 54 kept their ionisation energies and adiabatic affinity within 0.05 eV (about 0.5% of an ionisation energy), and in none a value changed by over 0.2 eV or only one search found the ion.", "check_in_a_second_code": "Psi4 1.11 repeated ωB97M-V's single points for 56 small molecules drawn at random, from its own first guess and with no search for the electronic state. Of 99 adiabatic ionisation energies and affinities, 88 agree within 0.02 eV (about 0.2% of an ionisation energy, or 1% of an affinity), and 9 differ by over 0.1 eV. In 8 of those Psi4's total energies are the higher, as they would be if it stopped in a higher state. The median difference is 0.3 meV. ", "ionisation": {"vertical_ionisation_energy": {"eV": {"ωB97M-V": 11.33, "PBE0-D3(BJ)": 10.9, "r²SCAN-D4": 10.58, "B2GP-PLYP-D3(BJ)": 11.33, "CCSD(T)": 11.42}, "agreement": "They agree on its sign, and span 0.84 eV (7% of ωB97M-V's).", "of_which_eV": {"spin–orbit": -0.01}}, "adiabatic_ionisation_energy": {"eV": {"ωB97M-V": 10.34, "PBE0-D3(BJ)": 10.14, "r²SCAN-D4": 10.12, "B2GP-PLYP-D3(BJ)": 10.34, "CCSD(T)": 10.47}, "agreement": "They agree on its sign, and span 0.35 eV (3% of ωB97M-V's).", "of_which_eV": {"zero-point": -0.01, "spin–orbit": -0.01}}, "the_ion's_relaxation_from_the_neutral's_structure_in_ωB97M-V_eV": -0.98, "the_orbital_that_is_emptied_in_ωB97M-V": {"percent_on": {"Cl 3p": 99}, "rms_radius_Å": 2.3, "without_that_electron_it_is_a": "doublet"}}, "attachment": {"vertical_electron_affinity": {"eV": {"ωB97M-V": 0.36, "PBE0-D3(BJ)": 0.49, "r²SCAN-D4": 0.53, "B2GP-PLYP-D3(BJ)": 0.25, "CCSD(T)": 0.28}, "agreement": "They agree on its sign, and span 0.28 eV (78% of ωB97M-V's).", "of_which_eV": {"spin–orbit": 0.02}}, "adiabatic_electron_affinity": {"eV": {"ωB97M-V": 0.88, "PBE0-D3(BJ)": 0.81, "r²SCAN-D4": 0.83, "B2GP-PLYP-D3(BJ)": 0.8, "CCSD(T)": 0.87}, "agreement": "They agree on its sign, and span 0.08 eV (9% of ωB97M-V's).", "of_which_eV": {"zero-point": 0.02, "spin–orbit": -0.02}}, "anion's_vertical_detachment_energy": {"eV": {"ωB97M-V": 2.35, "PBE0-D3(BJ)": 2.32, "r²SCAN-D4": 2.37, "B2GP-PLYP-D3(BJ)": 2.3, "CCSD(T)": 2.33}, "agreement": "They agree on its sign, and span 0.07 eV (3% of ωB97M-V's).", "of_which_eV": {"spin–orbit": 0.01}}, "the_ion's_relaxation_from_the_neutral's_structure_in_ωB97M-V_eV": -0.54, "the_extra_electron's_orbital_in_the_relaxed_anion_in_ωB97M-V": {"percent_on": {"Hf 5d": 69, "Hf 6s": 21, "beyond the free atoms' filled and partly filled shells": 8}, "rms_radius_Å": 1.6, "without_that_electron_it_is_a": "singlet"}}, "breaking": {"a_threshold_is": "The least energy that an electron has to bring, for two parts at rest in their lowest forms. An ion can appear later than that, since no barrier or rate of breaking is calculated, and attachment happens only at the molecule's resonances, which aren't calculated either. A negative threshold means that the step gives out energy. To break a bond into neutrals or an ion pair, an electron usually has to excite the molecule first, which can take several eV more than the energy given. Only the breaks that are listed were calculated, and another, such as one within a ligand or the loss of H2 or HX, may need less.", "breaks": [{"parts": [{"species": "HfCl2(OAc)", "name": "(acetato)dichlorohafnium", "spins": {"HfCl2(OAc)": "doublet", "HfCl2(OAc)⁺": "singlet", "HfCl2(OAc)⁻": "singlet"}, "in_ωB97M-V_eV": {"adiabatic ionisation energy": 6.32, "adiabatic electron affinity": 1.08}}, {"species": "Cl", "name": "chlorine atom", "spins": {"Cl": "doublet", "Cl⁺": "triplet", "Cl⁻": "singlet"}, "in_ωB97M-V_eV": {"adiabatic ionisation energy": 12.99, "adiabatic electron affinity": 3.59}}], "thresholds": [{"bond dissociation energy at 0 K": "HfCl3(OAc) → HfCl2(OAc) + Cl", "eV": {"ωB97M-V": 5.21, "PBE0-D3(BJ)": 5.15, "r²SCAN-D4": 5.22, "B2GP-PLYP-D3(BJ)": 5.26, "CCSD(T)": 5.21}, "agreement": "They agree on its sign, and span 0.11 eV (2% of ωB97M-V's).", "of_which_eV": {"zero-point": -0.05, "spin–orbit": -0.04}}, {"dissociative ionisation": "e⁻ + HfCl3(OAc) → HfCl2(OAc)⁺ + Cl + 2 e⁻", "eV": {"ωB97M-V": 11.53, "PBE0-D3(BJ)": 11.45, "r²SCAN-D4": 11.54, "B2GP-PLYP-D3(BJ)": 11.55, "CCSD(T)": 11.57}, "agreement": "They agree on its sign, and span 0.12 eV (1% of ωB97M-V's).", "of_which_eV": {"zero-point": -0.03, "spin–orbit": -0.06}, "dissociation_energy_of_HfCl3(OAc)⁺_into_these_in_ωB97M-V_eV": 1.18}, {"dissociative ionisation": "e⁻ + HfCl3(OAc) → HfCl2(OAc) + Cl⁺ + 2 e⁻", "eV": {"ωB97M-V": 18.19, "PBE0-D3(BJ)": 18.12, "r²SCAN-D4": 18.25, "B2GP-PLYP-D3(BJ)": 18.15, "CCSD(T)": 18.11}, "agreement": "They agree on its sign, and span 0.14 eV (1% of ωB97M-V's).", "of_which_eV": {"zero-point": -0.05, "spin–orbit": -0.01}, "dissociation_energy_of_HfCl3(OAc)⁺_into_these_in_ωB97M-V_eV": 7.85}, {"dissociative attachment": "e⁻ + HfCl3(OAc) → HfCl2(OAc)⁻ + Cl", "eV": {"ωB97M-V": 4.12, "PBE0-D3(BJ)": 4.21, "r²SCAN-D4": 4.33, "B2GP-PLYP-D3(BJ)": 4.14, "CCSD(T)": 3.96}, "agreement": "They agree on its sign, and span 0.37 eV (9% of ωB97M-V's).", "of_which_eV": {"zero-point": -0.07, "spin–orbit": -0.03}, "dissociation_energy_of_HfCl3(OAc)⁻_into_these_in_ωB97M-V_eV": 5.0}, {"dissociative attachment": "e⁻ + HfCl3(OAc) → HfCl2(OAc) + Cl⁻", "eV": {"ωB97M-V": 1.62, "PBE0-D3(BJ)": 1.63, "r²SCAN-D4": 1.65, "B2GP-PLYP-D3(BJ)": 1.75, "CCSD(T)": 1.69}, "agreement": "They agree on its sign, and span 0.13 eV (8% of ωB97M-V's).", "of_which_eV": {"zero-point": -0.05, "spin–orbit": 0.0}, "dissociation_energy_of_HfCl3(OAc)⁻_into_these_in_ωB97M-V_eV": 2.49}, {"ion pair": "e⁻ + HfCl3(OAc) → HfCl2(OAc)⁺ + Cl⁻ + e⁻", "eV": {"ωB97M-V": 7.94, "PBE0-D3(BJ)": 7.93, "r²SCAN-D4": 7.97, "B2GP-PLYP-D3(BJ)": 8.04, "CCSD(T)": 8.04}, "agreement": "They agree on its sign, and span 0.11 eV (1% of ωB97M-V's).", "of_which_eV": {"zero-point": -0.03, "spin–orbit": -0.02}}]}, {"parts": [{"species": "HfCl3", "name": "hafnium trichloride", "spins": {"HfCl3": "doublet", "HfCl3⁺": "singlet", "HfCl3⁻": "singlet"}, "in_ωB97M-V_eV": {"adiabatic ionisation energy": 7.78, "adiabatic electron affinity": 1.34}}, {"species": "OAc", "name": "the neutral radical of the acetato ligand", "spins": {"OAc": "doublet", "OAc⁺": "singlet", "OAc⁻": "singlet"}, "in_ωB97M-V_eV": {"adiabatic ionisation energy, to OAc⁺ (rearranged)": 7.61, "adiabatic electron affinity": 3.23}, "notes": ["OAc⁺ has 1 stretched or broken C–C bond (2.47 Å) and 1 new C–O contact at a bonding distance (1.56 Å).", "In the search's def2-SVP, the lowest form with the neutral's bonds is a triplet 3.3 eV higher, which may not be a minimum."]}], "thresholds": [{"bond dissociation energy at 0 K": "HfCl3(OAc) → HfCl3 + OAc", "eV": {"ωB97M-V": 5.77, "PBE0-D3(BJ)": 5.46, "r²SCAN-D4": 5.35, "B2GP-PLYP-D3(BJ)": 5.74, "CCSD(T)": 5.79}, "agreement": "They agree on its sign, and span 0.44 eV (8% of ωB97M-V's).", "of_which_eV": {"zero-point": -0.13, "spin–orbit": 0.02}}, {"dissociative ionisation": "e⁻ + HfCl3(OAc) → HfCl3⁺ + OAc + 2 e⁻", "eV": {"ωB97M-V": 13.54, "PBE0-D3(BJ)": 13.21, "r²SCAN-D4": 13.12, "B2GP-PLYP-D3(BJ)": 13.5, "CCSD(T)": 13.59}, "agreement": "They agree on its sign, and span 0.47 eV (3% of ωB97M-V's).", "of_which_eV": {"zero-point": -0.12, "spin–orbit": 0.01}, "dissociation_energy_of_HfCl3(OAc)⁺_into_these_in_ωB97M-V_eV": 3.2}, {"dissociative ionisation": "e⁻ + HfCl3(OAc) → HfCl3 + OAc⁺ (rearranged) + 2 e⁻", "eV": {"ωB97M-V": 13.37, "PBE0-D3(BJ)": 13.34, "r²SCAN-D4": 13.36, "B2GP-PLYP-D3(BJ)": 13.37, "CCSD(T)": 13.44}, "agreement": "They agree on its sign, and span 0.10 eV (1% of ωB97M-V's).", "of_which_eV": {"zero-point": -0.04, "spin–orbit": 0.02}, "dissociation_energy_of_HfCl3(OAc)⁺_into_these_in_ωB97M-V_eV": 3.03}, {"dissociative attachment": "e⁻ + HfCl3(OAc) → HfCl3⁻ + OAc", "eV": {"ωB97M-V": 4.43, "PBE0-D3(BJ)": 4.26, "r²SCAN-D4": 4.24, "B2GP-PLYP-D3(BJ)": 4.41, "CCSD(T)": 4.34}, "agreement": "They agree on its sign, and span 0.19 eV (4% of ωB97M-V's).", "of_which_eV": {"zero-point": -0.15, "spin–orbit": 0.01}, "dissociation_energy_of_HfCl3(OAc)⁻_into_these_in_ωB97M-V_eV": 5.3}, {"dissociative attachment": "e⁻ + HfCl3(OAc) → HfCl3 + OAc⁻", "eV": {"ωB97M-V": 2.54, "PBE0-D3(BJ)": 2.44, "r²SCAN-D4": 2.48, "B2GP-PLYP-D3(BJ)": 2.58, "CCSD(T)": 2.54}, "agreement": "They agree on its sign, and span 0.14 eV (6% of ωB97M-V's).", "of_which_eV": {"zero-point": -0.1, "spin–orbit": 0.02}, "dissociation_energy_of_HfCl3(OAc)⁻_into_these_in_ωB97M-V_eV": 3.41}, {"ion pair": "e⁻ + HfCl3(OAc) → HfCl3⁺ + OAc⁻ + e⁻", "eV": {"ωB97M-V": 10.31, "PBE0-D3(BJ)": 10.19, "r²SCAN-D4": 10.26, "B2GP-PLYP-D3(BJ)": 10.34, "CCSD(T)": 10.34}, "agreement": "They agree on its sign, and span 0.15 eV (1% of ωB97M-V's).", "of_which_eV": {"zero-point": -0.08, "spin–orbit": 0.01}}]}], "notes": ["In ωB97M-V the lowest dissociative ionisation here is e⁻ + HfCl3(OAc) → HfCl2(OAc)⁺ + Cl + 2 e⁻, at 11.53 eV. It's the lowest in the other methods too.", "In ωB97M-V the lowest dissociative attachment here is e⁻ + HfCl3(OAc) → HfCl2(OAc) + Cl⁻, at 1.62 eV. It's the lowest in the other methods too."]}, "structures": [{"species": "HfCl3(OAc)", "spin": "singlet", "in_ωB97X-D3(BJ)": {"parts": [{"part": "Hf", "count": 1, "Hirshfeld_charge_e": 0.7}, {"part": "Cl", "count": 2, "distances_Å": {"Hf–Cl": 2.327}, "Hirshfeld_charge_e": -0.18}, {"part": "Cl", "count": 1, "distances_Å": {"Hf–Cl": 2.34}, "Hirshfeld_charge_e": -0.2}, {"part": "OAc", "count": 1, "distances_Å": {"Hf–O": [2.144, 2.211]}, "Hirshfeld_charge_e": -0.13}], "angles_degrees": {"Cl–Hf–Cl": [103, 114], "Cl–Hf–O": [90, 93, 94, 120, 149], "O–Hf–O": [60]}, "zero_point_energy_eV": 1.506, "atoms_Å": "Hf 0.000 0.000 0.000; Cl 1.399 -1.534 -1.050; Cl 1.459 1.164 1.411; Cl -1.500 -0.970 1.491; O -0.495 1.842 -0.979; C -1.320 1.274 -1.783; C -2.048 2.066 -2.813; O -1.461 0.023 -1.659; H -2.858 1.480 -3.240; H -2.416 2.991 -2.369; H -1.336 2.334 -3.598"}}, {"species": "HfCl3(OAc)⁺", "spin": "doublet", "⟨S²⟩_in_ωB97M-V": 0.76, "starts_relaxed": {"by the learned potential": 24, "by DFT": 3}, "in_ωB97X-D3(BJ)": {"parts": [{"part": "Hf", "count": 1, "Hirshfeld_charge_e": 0.85, "Hirshfeld_spin": 0.0}, {"part": "Cl", "count": 2, "distances_Å": {"Hf–Cl": 2.434}, "Hirshfeld_charge_e": 0.08, "Hirshfeld_spin": 0.5}, {"part": "Cl", "count": 1, "distances_Å": {"Hf–Cl": 2.274}, "Hirshfeld_charge_e": -0.07, "Hirshfeld_spin": 0.0}, {"part": "OAc", "count": 1, "distances_Å": {"Hf–O": [2.086, 2.088]}, "Hirshfeld_charge_e": 0.05, "Hirshfeld_spin": 0.0}], "angles_degrees": {"Cl–Hf–Cl": [65, 114], "Cl–Hf–O": [97, 98, 112, 134], "O–Hf–O": [63]}, "zero_point_energy_eV": 1.5, "atoms_Å": "Hf 0.000 0.000 0.000; Cl 1.694 -1.672 -0.506; Cl 2.240 0.564 0.766; Cl -1.437 -0.599 1.658; O -0.934 0.008 -1.867; C -1.001 1.296 -1.857; C -1.639 2.070 -2.938; O -0.488 1.857 -0.814; H -1.132 3.027 -3.058; H -1.655 1.492 -3.860; H -2.671 2.271 -2.626"}}, {"species": "HfCl3(OAc)⁻", "spin": "doublet", "⟨S²⟩_in_ωB97M-V": 0.75, "starts_relaxed": {"by the learned potential": 24, "by DFT": 3}, "in_ωB97X-D3(BJ)": {"parts": [{"part": "Hf", "count": 1, "Hirshfeld_charge_e": 0.39, "Hirshfeld_spin": 0.89}, {"part": "Cl", "count": 1, "distances_Å": {"Hf–Cl": 2.421}, "Hirshfeld_charge_e": -0.34, "Hirshfeld_spin": 0.02}, {"part": "Cl", "count": 2, "distances_Å": {"Hf–Cl": 2.444}, "Hirshfeld_charge_e": -0.34, "Hirshfeld_spin": 0.01}, {"part": "OAc", "count": 1, "distances_Å": {"Hf–O": [2.256, 2.278]}, "Hirshfeld_charge_e": -0.36, "Hirshfeld_spin": 0.06}], "angles_degrees": {"Cl–Hf–Cl": [93, 174], "Cl–Hf–O": [87, 88, 149, 153], "O–Hf–O": [58]}, "zero_point_energy_eV": 1.484, "atoms_Å": "Hf 0.000 0.000 0.000; Cl 1.515 -1.861 0.315; Cl 1.821 1.627 -0.106; Cl -1.977 -1.431 0.169; O -1.328 1.694 0.745; C -1.669 1.978 -0.436; C -2.674 3.066 -0.707; O -1.175 1.322 -1.400; H -3.627 2.592 -0.958; H -2.802 3.695 0.172; H -2.353 3.657 -1.566"}}], "run_times": ["ωB97X-D3(BJ) relaxations of a neutral species, with its vibrations, and its single points in four functionals and with spin–orbit coupling, and its ions at that structure, its Hartree–Fock orbitals and its dipole in small fields, in PySCF, 2 runs (10 to 11 atoms): 1,590 to 2,102 s each on 8 vCPUs (AMD EPYC).", "CCSD(T) in a quadruple-zeta basis, in PySCF, 12 runs (10 to 11 atoms): 370 to 15,039 s each on 32 vCPUs (AMD EPYC, Intel Xeon).", "search over the ions' shapes, conformers and spins, with the learned potential OrbMol-v2, 4 runs (4 to 11 atoms): 16 to 53 s each on 4 vCPUs (AMD EPYC, Intel Xeon).", "ωB97X-D3(BJ) relaxations of a cation, with its vibrations, and its single points in four functionals and with spin–orbit coupling, in PySCF, 2 runs (10 to 11 atoms): 771 to 2,371 s each on 8 vCPUs (AMD EPYC).", "ωB97X-D3(BJ) relaxations of an anion, with its vibrations, and its single points in four functionals and with spin–orbit coupling, in PySCF, 2 runs (10 to 11 atoms): 2,041 to 2,841 s each on 8 vCPUs (AMD EPYC).", "ωB97X-D3(BJ) relaxations of a cation, with a single point in ωB97M-V, in PySCF (11 atoms): 122 s on 8 vCPUs (AMD EPYC).", "search over shapes, conformers and spins, with the learned potential OrbMol-v2 (10 atoms): 36 s on 4 vCPUs (AMD EPYC).", "ωB97X-D3(BJ) relaxations of a neutral species, with its vibrations, and its single points in four functionals and with spin–orbit coupling, and its ions at that structure, its Hartree–Fock orbitals and its dipole in small fields, in PySCF, 3 runs (1 to 7 atoms): 20 to 545 s each on 4 vCPUs (AMD EPYC).", "CCSD(T) in a quadruple-zeta basis, in PySCF, 3 runs (1 atoms): 6 to 10 s each on 4 vCPUs (AMD EPYC).", "ωB97X-D3(BJ) relaxations of a cation, with its vibrations, and its single points in four functionals and with spin–orbit coupling, in PySCF, 3 runs (1 to 7 atoms): 14 to 374 s each on 4 vCPUs (AMD EPYC).", "ωB97X-D3(BJ) relaxations of an anion, with its vibrations, and its single points in four functionals and with spin–orbit coupling, in PySCF, 3 runs (1 to 7 atoms): 13 to 726 s each on 4 vCPUs (AMD EPYC).", "CCSD(T) in a quadruple-zeta basis, in PySCF, 6 runs (4 atoms): 78 to 710 s each on 16 vCPUs (AMD EPYC, Intel Xeon).", "CCSD(T) in a quadruple-zeta basis, in PySCF, 3 runs (7 atoms): 28 to 250 s each on 8 vCPUs (AMD EPYC)."]}